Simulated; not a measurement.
{"formula": "Na2Cu2ZrS4", "space_group": "C2/m", "property": "point defect", "of": {"defect": "S vacancy", "site": ["S", "4i", 0.2045, 0, 0.2008]}, "method": {"name": "HSE06 supercell at one k-point, with the atoms held where r²SCAN left them after a search in PBEsol, and corrected for its size", "program": "VASP 6.6.1, with our DFT code for the band gap and the permittivities, and pydefect 0.10.1 for the correction", "known_error": "Seven anion vacancies' levels were 0.5 eV from measured ones on average."}, "notes": ["The remaining notes are on the crystal's structure and ground state.", "r²SCAN puts Cu's and Ag's filled d levels too high, so such a compound's gap is typically 0.6 to 1.1 eV too narrow, and can close."], "caution": "Some of these results are doubtful; see the notes after them.", "structure": {"cell": {"a": 13.676, "b": 3.728, "c": 7.068, "beta": 112.45}, "sites": [["Na", "4i", 0.138, 0, 0.5591], ["Cu", "4i", 0.32, 0, 0.0116], ["Zr", "2a", 0, 0, 0], ["S", "4i", 0.2045, 0, 0.2008], ["S", "4i", 0.4891, 0, 0.2469]], "relaxed_in": "r²SCAN", "starting_structure": "a calculated one from the Materials Project"}, "values": {"host_band_gap_eV": 0.73, "stable_charges": [2, 0], "further_charges_may_be_stable": true, "transition_levels": [{"charges": "+2/0", "above_valence_band_eV": 0.67, "below_conduction_band_eV": 0.06}]}, "ground_state": {"method": "r²SCAN", "program": "our DFT code", "energy_above_hull_meV_per_atom": 1, "magnetic_order": "none"}, "notes_on_the_results": {"notes": ["Charges from +2 to 0 were calculated, in a supercell of 54 atoms whose images lie 9.5 Å apart. There, at one mean-value k-point, away from Γ, VASP relaxed seven defect structures with PBEsol, and then, with r²SCAN, the best at each charge that the defect held. A relaxation stops, often at its first step in the second functional, once it is predicted to gain under 4 meV more in the first or 8 meV in the second, and that gain is counted. One that runs out of steps may have up to 50 meV left. The size correction (after Kumagai and Oba) uses a static permittivity of 12 to 33 by axis, from our DFT code's perturbation theory with r²SCAN. That functional gives this crystal a direct gap of only 0.11 eV, so the permittivity is a rough one, from a coarse k-mesh that avoids the points of high symmetry. Of two sites it is on the one that is lowest at a charge of +2, by 0.60 eV in PBEsol. Its other charges were started only there, and on another site its levels may differ.", "VASP then ran HSE06 on two of the defect's structures and on the perfect cell, with the atoms held. Those are the states that were stable in r²SCAN or might become so, and the hybrid hasn't tested any other charge. The valence-band top is the perfect cell's highest level, moved by r²SCAN's step from its k-point to the true top, and the gap of 0.7 eV is HSE06's by our DFT code.", "As the Fermi level rises through the gap, the defect's charge goes from +2 to 0. (+2/0) lies 0.67 eV above the valence-band top and 0.06 eV below the conduction-band bottom. It takes more than one electron at once, but there the charge +1 lies 0.01 eV higher by a hydrogen-like estimate, so near that a negative U isn't shown. No negative state was found to be stable in the gap.", "Counting from the valence-band top, the study from r²SCAN's energies, in the same gap, has (+2/0) at 0.65 eV.", "At a charge of +2, its 3 nearest Cu (at first 2.34 to 2.43 Å away) move about 0.45 Å outwards, and its nearest Zr (at first 2.61 Å away) moves about 0.4 Å outwards. At a charge of 0, its 3 nearest Cu (at first 2.34 to 2.43 Å away) move by up to 0.5 Å inwards, and its nearest Zr (at first 2.61 Å away) moves about 0.2 Å outwards.", "No run was made at a negative charge, since the search stops where PBEsol shows no level of the defect's own for more electrons, so such a state isn't ruled out."]}, "run_times": {"this_property": ["Our DFT code, r²SCAN single point (9 atoms, 60 k-points): 8 s on 4 vCPUs (Intel Xeon).", "Our DFT code, HSE06 single point with band energies, 2 runs (9 atoms, 108 k-points): 36 s (bands at 1 k-point) and 93 s (bands at 5 k-points) on 16 vCPUs.", "Our DFT code, HSE06 single point (9 atoms, 108 k-points): 43 s on 16 vCPUs (Intel Xeon).", "Our DFT code, r²SCAN single point with band energies (9 atoms, 108 k-points, bands at 4 k-points): 11 s on 4 vCPUs (Intel Xeon).", "Our DFT code, r²SCAN DFPT permittivity and Born charges with their ground state (9 atoms, 60 k-points): 48 s on 16 vCPUs (AMD EPYC).", "Our DFT code, r²SCAN DFPT Γ-point phonons with their ground state (9 atoms, 60 k-points): 7.0 min on 16 vCPUs (Intel Xeon).", "pydefect, finite-size charge corrections, 7 runs: 1 to 3 s each on 4 vCPUs, summing to 12 s.", "Its runs, timed or not, include those on the perfect crystal, and the semilocal search for the defect's structures."]}}